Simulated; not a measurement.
{"formula": "InF", "space_group": "Pbcm", "property": "relaxed structure and formation energy", "method": {"name": "r²SCAN+rVV10", "program": "dft", "known_error": "On layered crystals in our tests, it missed measured formation enthalpies by 0.08 eV per atom and volumes by 1.9% on average; but in 131 F-rich crystals, r²SCAN+rVV10, mostly without a U, made every volume smaller than the measured one, by 6% on average. Its competing phases and elements may have used any of our builds. Put on one zero, their energies agreed within 0.13 meV per atom in nine of ten, but about one magnetic run in fifty ended in another state."}, "notes": ["A learned potential took the relaxation's first steps, and DFT finished it. No distortion of lower symmetry was looked for, except any that an order of spins or orbitals brings, so the crystal may be unstable against one.", "The hull is built from a list of measured and predicted phases of these elements, in the same method. Most of those were relaxed by a learned potential and then loosely by DFT, which in a few left the potential's cell as it was.", "The formation energy is relative to fcc In and F₂ molecules."], "caution": "Some of these results are doubtful; see the notes after them.", "values": {"formation_energy_eV_per_atom": -1.858, "energy_above_hull_meV_per_atom": 36, "cohesive_energy_eV_per_atom": 3.62, "band_gap_eV": 0.68, "gap_is_direct": false, "least_direct_gap_eV": 1.09, "density_g_per_cm3": 5.92, "volume_Å3_per_atom": 18.77, "magnetic_order": "none", "dimensions_of_bonding": 2, "is_polar": false, "nearest_neighbours_Å": {"In–F": 2.3}, "neighbours": {"In": "4 F (1 at 2.30, 1 at 2.36 and 2 at 2.58 Å) [InF₄, all to one side, with angles of 68, 74, 81 and 128°]", "F": "4 In (1 at 2.30, 1 at 2.36 and 2 at 2.58 Å)"}, "shortest_distances_of_other_pairs_Å": {"In–In": 3.51}, "lowest_mixture_of_other_formulas": [{"formula": "InF3", "space_group": "Pnma", "share_of_atoms": 0.667, "formation_energy_eV_per_atom": -2.841, "structure_is_by_analogy": true}, {"formula": "In", "share_of_atoms": 0.333}], "energy_above_that_mixture_meV_per_atom": 36}, "structure": {"cell": {"a": 5.925, "b": 5.459, "c": 4.642}, "sites": [["In", "4d", 0.234, 0.0083, 0.25], ["F", "4d", 0.3887, 0.6107, 0.25]], "relaxed_in": "r²SCAN+rVV10", "before_relaxation": {"source": "a calculated one, made by putting other elements into a structure from the Materials Project or the Crystallography Open Database and relaxing it with the learned potential PET-OMat", "space_group": "Pbcm", "cell": {"a": 6.125, "b": 5.624, "c": 4.886}, "sites": [["In", "4d", 0.2421, 0.0037, 0.25], ["F", "4d", 0.384, 0.6038, 0.25]]}}, "notes_on_the_results": {"notes": ["With a gap as narrow as this crystal's, r²SCAN+rVV10 can put the wrong valley lowest, as it does in Ge.", "Through its 4 F, In shares edges with 4 In, and corners with 4 In (In–F–In 127 to 128°).", "The strongest bonds, judged by their lengths, form layers, and the shortest contact between those is In–In at 3.62 Å.", "The InF₃ in the mixture lies 9 meV per atom below a measured form, which is in space group R-3c (COD 1535574).", "Another structure of this formula, one built by analogy with a form of TlF, in space group Aem2, lies 37 meV per atom above the crystal.", "The relaxed crystal is itself among the listed phases, one built by analogy with a form of TlF.", "No moments survive from a start with parallel spins.", "The band gap is indirect, from the zone-boundary point k = (0.5, 0, 0) to a point near k = (0.5, 0.43, 0.37). The least direct gap lies at the zone-boundary point k = (0.5, 0, 0). Here k is in the reciprocal axes of the conventional cell.", "At its size, the gap in r²SCAN+rVV10 is typically 20 to 40% too narrow, by our tests, and can be under half the real one."]}, "run_times": {"relaxation_and_ground_state": ["The learned potential PET-MAD, first guess at the structure, which DFT may not use (8 atoms): 12 s on 4 vCPUs (AMD EPYC).", "r²SCAN+rVV10 single point (8 atoms, 72 k-points, spin-polarised): 9 s on 4 vCPUs (AMD EPYC).", "r²SCAN+rVV10 relaxation, 2 runs (8 atoms): 15 s (72 k-points, 8 steps) and 22 s (120 k-points, 5 steps) on 4 vCPUs (AMD EPYC).", "r²SCAN+rVV10 relaxation (8 atoms, 240 k-points, 4 steps): 6 s on 16 vCPUs (AMD EPYC).", "r²SCAN+rVV10 single point with band energies (8 atoms, 160 k-points, bands at 171 k-points): 5 s on 16 vCPUs (AMD EPYC).", "r²SCAN+rVV10 single point with band energies (8 atoms, 160 k-points, bands at 15 k-points): 10 s on 4 vCPUs (AMD EPYC).", "Together these used 7.5 vCPU-minutes."]}}